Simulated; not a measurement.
{"formula": "La5InS4", "space_group": "I4/m", "property": "relaxed structure and formation energy", "method": {"name": "r²SCAN+rVV10", "program": "dft"}, "notes": ["A learned potential took the relaxation's first steps, and DFT finished it. No distortion of lower symmetry was looked for, except any that an order of spins or orbitals brings, so the crystal may be unstable against one.", "The hull is built from a list of measured and predicted phases of these elements, in the same method. Most of those were relaxed by a learned potential and then loosely by DFT, which in a few left the potential's cell as it was.", "The states at the Fermi level are averaged over about 0.1 eV.", "A label such as La1 counts that element's sites, in the structure's order.", "The formation energy is relative to double hcp La, fcc In and orthorhombic S₈.", "Our list of phases has no other structure of this formula, so none was compared."], "structure": {"cell": {"a": 9.518, "c": 6.005}, "sites": [["La", "2a", 0, 0, 0], ["La", "8h", 0.1881, 0.3945, 0], ["In", "2b", 0, 0, 0.5], ["S", "8h", 0.1044, 0.6989, 0]], "relaxed_in": "r²SCAN+rVV10", "before_relaxation": {"source": "a guess, made by putting other elements into a known structure and scaling its cell", "space_group": "I4/m", "cell": {"a": 9.483, "c": 5.964}, "sites": [["La", "2a", 0, 0, 0], ["La", "8h", 0.1943, 0.3975, 0], ["In", "2b", 0, 0, 0.5], ["S", "8h", 0.1024, 0.6989, 0]]}}, "values": {"formation_energy_eV_per_atom": -2.031, "energy_above_hull_meV_per_atom": 74, "cohesive_energy_eV_per_atom": 5.64, "band_gap_eV": 0.0, "states_at_fermi_level_per_eV_per_atom": 0.4, "unenhanced_sommerfeld_coefficient_mJ_per_K2_per_mol_of_atoms": 0.95, "density_g_per_cm3": 5.72, "volume_Å3_per_atom": 27.2, "magnetic_order": "none", "dimensions_of_bonding": 3, "is_polar": false, "nearest_neighbours_Å": {"La–S": 2.92, "La–In": 3.0}, "neighbours": {"La1": "2 In at 3.00 Å and 4 S at 3.03 Å", "La2": "5 S at 2.92 to 3.01 Å and 1 In at 3.13 Å", "In": "6 La (2 at 3.00 and 4 at 3.13 Å) [octahedron]", "S": "6 La at 2.92 to 3.03 Å"}, "lowest_mixture_of_other_formulas": [{"formula": "LaS", "space_group": "Fm-3m", "share_of_atoms": 0.8, "formation_energy_eV_per_atom": -2.466, "structure_is_from": "the Materials Project"}, {"formula": "LaIn", "space_group": "I4/mmm", "share_of_atoms": 0.2, "formation_energy_eV_per_atom": -0.664, "structure_is_from": "our own calculations"}], "energy_above_that_mixture_meV_per_atom": 74}, "notes_on_the_results": {"notes": ["Through its 4 S, La1 shares edges with 4 La, and corners with 12 La (La–S–La 92 to 176°). Through its 5 S, La2 shares edges with 8 La, and corners with 9 La (La–S–La 92 to 176°). That count leaves out In.", "No lower state came from starting with parallel spins."], "on_the_method": {"known_error": "On compounds with a large volume per atom in our tests, it missed measured formation enthalpies by 0.06 eV per atom and volumes by 1.7% on average. Its competing phases and elements may have used any of our builds. Put on one zero, their energies agreed within 0.13 meV per atom in nine of ten, but about one magnetic run in fifty ended in another state."}}, "run_times": {"relaxation_and_ground_state": ["The learned potential PET-MAD, first guess at the structure, which DFT may not use (10 atoms): 11 s on 4 vCPUs (AMD EPYC).", "r²SCAN+rVV10 single point, 2 runs (10 atoms): 13 s (160 k-points, light settings) and 16 s (32 k-points, spin-polarised) on 4 vCPUs (AMD EPYC).", "r²SCAN+rVV10 single point, 3 runs (10 atoms): from 8 s (160 k-points, spin-polarised, light settings) to 10 s (320 k-points) on 16 vCPUs (AMD EPYC), summing to 26 s.", "r²SCAN+rVV10 relaxation (10 atoms, 160 k-points, 4 steps): 9 s on 16 vCPUs (AMD EPYC).", "r²SCAN+rVV10 single point with band energies (10 atoms, 160 k-points, bands at 112 k-points): 12 s on 16 vCPUs (AMD EPYC).", "Together these used 15 vCPU-minutes."]}}